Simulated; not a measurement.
{"film": "amorphous In₂O₃", "defect": "an oxygen vacancy", "series": "Oxygen vacancies in amorphous In₂O₃, from site to site", "method": "Plane-wave PAW DFT in our DFT code, at the one k-point (¼, ¼, ¼) and at the film's own fixed lattice. r²SCAN found the structures, with the middle of a smooth cutoff at 330 eV in the searches and then at 540 eV. HSE06, DD-PBE0 and HISS are single points at those structures, at 510 eV. DD-PBE0 has 1/ε∞ = 0.243 of exact exchange, by the film's calculated ε∞, and HISS is a double range-separated hybrid. An even number of electrons was relaxed without spin, and then tested for a lower magnetic state in r²SCAN, but in the hybrids only at saddles with a narrow gap. \"HSE06, relaxed\" is no single point, but has each structure converged again in HSE06. At each charge DFT relaxed starting structures about the site, and for a full shell that stayed there a learned potential proposed more. The lowest form at the site was taken, which needn't be the lowest in the cell. Where hops were searched, it then settled, step by step, into any lower minimum that it reaches with its electrons kept, either over less than 0.2 eV or, if that minimum is no hop away, by a way no higher than its lowest hop. Values are for the settled form unless they say otherwise. A vacancy lies at that O site of the perfect film which is left over when all O are matched to those by the least movement, so it can move while trapped electrons stay on some of the same metals. An ionised one often settles at another site, and its main level then includes that move. Annealing, which wasn't done, would let an ionised one find lower sites and the glass close up further about it, and so raise its levels. A formation energy has the Fermi level at the conduction edge, counts O from ½O₂ and H from ½H₂ at rest, and has Kumagai and Oba's correction for a charge's images. A level (q/q′) is the Fermi level at which those charges tie. Levels are counted from the same method's conduction edge in the perfect cell, with its atoms at rest, so a negative one is in the gap and a positive one in the band. That edge is at Γ, from a 2×2×2 mesh. Electrons that spread over more than a quarter of the atoms are the band's, and give no value. Atoms' shares and charges, lengths and harmonic wavenumbers are r²SCAN's. A free energy adds the ideal gas and three modes for each atom that comes or goes, and no other change in the film's vibrations or edges. To see whether the glass itself had relaxed, each full shell's form was undone, with any missing O put back in the best of up to 25 holes. A form one hop away wasn't, and may include such a gain. It's the end of one of the lowest few hops, and others may end lower. In, Ga and Zn count as bonded to O within 2.65, 2.35 and 2.5 Å, and to H within 2.45, 2.2 and 2.25. A bond to O is broken or made if it passes that by 0.15 Å on both sides. Coordinates are in Å from the O, the vacant site, the H or the middle of two H.", "film's_making": "The film is modelled by 7 cubic, periodic and stoichiometric cells of 180 atoms, with no surface and no hydrogen of their own. A learned potential cooled each from a melt, at 30 K/ps from 1,900 to 700 K, at no pressure. Most compositions were cooled more slowly, but those like this one then tend to crystallise. 5 more of this film's cells were dropped for beginning to crystallise. r²SCAN relaxed the cells to zero pressure, though a cube keeps a shear stress of about 1 GPa, and aged them: it put a vacancy (neutral, and +2) or a proton at each O, or a hydride beside each metal atom, relaxed, undid that and relaxed again, and kept any form that was over 0.04 eV lower with no O–O or metal–metal bond. A wider search can still find lower ones. A sputtered or ALD film isn't made so, and its structure may differ.", "known_errors": "At 34 sites r²SCAN's search was repeated with twice the effort and another seed. Of their 60 forms, 49 kept their energy within 0.05 eV. Seven came out lower, by up to 0.4 eV (about 30% of r²SCAN's gap), and four higher, by up to 0.75. Forms in five compositions were relaxed again in cells eight times as large, in r²SCAN at the lower cutoff and with no new search. Some bare vacancies then gave their electrons to the band, and fell by 0.4 to 1.5 eV (30% of r²SCAN's gap or more), so the small cell can hold forms that a film wouldn't. They were all three neutral ones whose filled level lay within 0.3 eV of the conduction edge, three of 13 from there to 0.7, and seven of nine at +1 within 0.6, but none of 13 deeper forms. With electrons kept at the defect, 39 levels moved by 0.05 eV (root mean square; 4% of that gap), and 81 formation energies by 0.06, but 20 others, in which more than five atoms move over 0.5 Å, by 0.18 (15%). At the same structures, 16 r²SCAN levels differed in VASP by 0.04 eV, and 40 formation energies by 0.07 (root mean squares; 3 and 5% of the gap). From each method's conduction edge, 29 levels lay on average 0.57 eV higher in r²SCAN than in the RPA with G₀W₀'s edge, and 0.40 higher in HSE06 (19 and 14% of G₀W₀'s gap). DD-PBE0's and HISS's differed from the RPA's by 2 and 5% of it (root mean squares), though their gaps are 17% wider. Where the ionised vacancy barely stays at its site, how far it settles depends on the search. ", "lab_check": "We found no measured thermodynamic level or formation energy of this defect in an amorphous film, so those and their trends with composition are unchecked. In crystalline ZnO, each method makes the vacancy deep, with no stable +1 charge, as is observed. Its filled level's depth there was 32% (1.0 eV) less than its absorption peak's energy in HSE06, which misses our bar of 0.8 eV, and 9 to 11% less in DD-PBE0 and HISS. With no bar set, 53 neutral vacancies' filled levels in amorphous InGaZnO₄ were compared with the mean optical depths of states in two sorts of transistor, which were put down to vacancies only by comparison with DFT. On average HSE06's were 17 and 31% too shallow, DD-PBE0's 36 and 13% too deep, and HISS's within 15%. HSE06's gap of amorphous InGaZnO₄ is 21% under measured ones, and DD-PBE0's and HISS's are 8 to 9% over.", "cell": {"atoms": "In72 O108", "side_Å": 13.59, "film's_density_g/cm³": 6.77}, "site": "cell 7, site 129 (In4), an O that was chosen at random, apart from its cell's others", "that_O_in_the_perfect_film": {"its_metals_(and_how_many_O_each_has)": "In at 2.09 Å (6 O), In at 2.14 Å (6 O), In at 2.21 Å (5 O), In at 2.27 Å (6 O)", "Bader_charge_e": -1.3, "electron's_potential_energy_over_the_mean_at_O_eV": 0.04, "atoms_within_3.5_Å_xyz": "O 0.00 0.00 0.00; In -1.48 -0.44 1.40; In -0.89 -0.57 -1.86; In 1.23 -1.83 0.15; In 1.64 1.34 -0.83; O 0.66 0.59 -2.54; O 0.18 -1.89 1.96; O -2.49 -1.32 -0.56; O 2.78 -0.55 -0.51; O 0.27 -2.46 -1.62; O -1.15 1.50 2.35; O 2.27 1.61 1.21; O 0.43 3.14 -0.69; O -2.34 1.15 -2.00; In 0.91 2.10 2.65"}, "cell's_gap_eV": {"r²SCAN": 1.05, "HSE06": 2.04, "DD-PBE0": 2.67, "HISS": 3.0, "HSE06, relaxed": 2.14}, "calculated_static_permittivity_in_the_correction": 15.9, "charges": [{"charge": "+2", "starting_structures": "26, of which 1 went to another place or bonding", "has_settled_at_another_O_site": {"its_metals_(and_how_many_O_each_has)": "In at 2.17 Å (6 O), In at 2.17 Å (5 O), In at 2.19 Å (6 O), In at 2.19 Å (6 O)", "Bader_charge_e": -1.3, "electron's_potential_energy_over_the_mean_at_O_eV": 0.16}, "from_the_chosen_site_Å": 3.02, "film's_change": {"furthest_move": "O by 2.97 Å", "move_over_0.5_Å": "5 O and 4 In", "bonds_broken": "5 In–O", "bonds_made": "6 In–O"}, "atoms_within_3.5_Å_xyz": "O 1.48 -0.89 1.20; In -0.39 -0.57 2.13; O -2.04 -1.06 -1.09; In 2.45 0.70 0.28; In -2.39 1.02 -0.52; O -2.30 0.04 1.44; In -0.47 -2.52 -1.07; O 1.37 2.44 0.40; O -0.98 -2.50 1.01; O -1.07 1.99 -1.78; O 1.05 -1.60 -2.28; O -1.59 2.89 0.83; O -0.15 1.16 3.20", "formation_energy_eV": {"r²SCAN": 1.47, "HSE06": 1.57, "DD-PBE0": 2.13, "HISS": 2.59, "HSE06, relaxed": 1.65}, "of_which_the_images'_correction_in_r²SCAN_eV": 0.27, "formation_energy_at_the_chosen_site,_before_it_settles_eV": {"r²SCAN": 2.61, "HSE06": 2.62, "DD-PBE0": 3.19, "HISS": 3.71, "HSE06, relaxed": 2.69}}, {"charge": "+1", "starting_structures": "3, of which 3 gave electrons to the conduction band", "no_form": "r²SCAN found none here, and the hybrids weren't tried."}, {"charge": "0", "starting_structures": "66, of which 48 gave electrons to the conduction band and 5 went to another place or bonding", "trapped_electrons": {"of_the_highest_filled_level": "In with 4 O has 23% (and gains 0.73 e), In with 5 O has 10% (and gains 0.31 e)", "closest_of_those_metals": "In–In at 3.04 Å, against 3.32 in the perfect film"}, "film's_change": {"furthest_move": "O by 0.88 Å", "move_over_0.5_Å": "1 O", "bonds_broken": "1 In–O", "bonds_made": "2 In–O"}, "atoms_within_3.5_Å_xyz": "In -1.33 -0.30 1.33; In -0.99 -0.56 -1.67; In 1.72 1.41 -0.86; In 1.25 -2.10 0.19; O 0.54 0.64 -2.37; O 0.26 -1.82 1.97; O 2.63 -0.63 -0.45; O 2.09 1.45 1.21; O 0.16 -2.37 -1.54; O -1.12 1.56 2.36; O 0.48 3.19 -0.68; O -2.40 1.23 -1.94; O -2.91 -1.44 -1.32", "trapped_electrons'_Kohn–Sham_level_eV": {"r²SCAN": -0.26, "HSE06": -0.69, "DD-PBE0": -1.28, "HISS": -1.13, "HSE06, relaxed": -0.79}, "formation_energy_eV": {"r²SCAN": 3.47, "HSE06": 3.22, "DD-PBE0": 3.23, "HISS": 3.68, "HSE06, relaxed": 3.22}}], "level_(+2/0)_from_the_conduction_edge_eV": {"r²SCAN": 1.0, "HSE06": 0.83, "DD-PBE0": 0.55, "HISS": 0.55, "HSE06, relaxed": 0.78}, "stable_charge_at_the_conduction_edge,_before_any_hop": {"r²SCAN": "+2", "HSE06": "+2", "DD-PBE0": "+2", "HISS": "+2", "HSE06, relaxed": "+2"}, "those_methods_agree_on_it": true, "levels_with_every_charge_at_the_chosen_site_eV": {"(+2/0)": {"r²SCAN": 0.43, "HSE06": 0.3, "DD-PBE0": 0.02, "HISS": -0.01, "HSE06, relaxed": 0.27}}, "notes": ["At charge +2, the film doesn't go back once the defect is undone, but in r²SCAN stays 0.11 eV over where it began.", "At charge 0, in r²SCAN, the highest filled level lies over the conduction edge or within 0.3 eV of it, so in a larger cell the band may take its electrons.", "At charge 0, r²SCAN's search found a way under 0.2 eV high on which it gives electrons to the conduction band.", "At charge 0, the first starts gave no form, so further ones moved metals or an O by 1 to 3 Å, and how fast this one arises is unknown.", "At charge 0, a start in which the vacancy went to another site lay 0.5 eV lower in the search."], "note_on_the_runs": "A run of rough relaxations has up to four, with the time of all and the steps of the longest.", "run_times": ["rough r²SCAN relaxations of a search, in our DFT code, 23 runs (179 to 180 atoms): 52 to 828 s each on 8 vCPUs (AMD EPYC, Intel Xeon).", "relaxations with a learned potential, and not DFT, 2 runs (179 atoms): 5 to 7 s each on one shared H100.", "rough r²SCAN relaxations of a search, in our DFT code, 16 runs (179 to 180 atoms): 78 to 1,880 s each on 4 vCPUs (AMD EPYC, Intel Xeon).", "r²SCAN relaxation and single point, in our DFT code, 4 runs (179 to 180 atoms): 223 to 447 s each on 8 vCPUs (AMD EPYC).", "single points in HSE06, DD-PBE0, HISS, with the search for lower states, in our DFT code, 3 runs (179 to 180 atoms): 40 to 46 s each on one H200.", "HSE06 relaxation and single point, in our DFT code, 2 runs (179 atoms): 22 to 28 s each on one H200.", "single points in HSE06, DD-PBE0, HISS, with the search for lower states, in our DFT code (179 atoms): 39 s on one H100.", "HSE06 relaxation and single point, in our DFT code (179 atoms): 1,135 s on 16 vCPUs (Intel Xeon).", "the molecule O₂ in each method, in our DFT code (2 atoms): 53 s on one H200.", "r²SCAN force constants by finite differences, in our DFT code (180 atoms): 282 s on 8 vCPUs (AMD EPYC).", "r²SCAN relaxation and single point, in our DFT code (180 atoms): 17 s on one H200.", "HSE06 relaxation and single point, in our DFT code (180 atoms): 21 s on one H100.", "single points in r²SCAN, HSE06, DD-PBE0, HISS, with the search for lower states, in our DFT code (180 atoms): 144 s on one H200.", "single points in HSE06, with the search for lower states, in our DFT code (180 atoms): 45 s on one H200."]}